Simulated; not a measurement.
{"formula": "BiCuOSe", "space_group": "P4/nmm", "property": "doping limits", "method": {"name": "r²SCAN supercells of the charged native defects, at one k-point, corrected for their size, and set against HSE06's band edges", "program": "VASP 6.6.1, with our DFT code for the band edges and the permittivity, and pydefect 0.10.1 for the correction", "known_error": "Where two crystals' limits differed by 0.75 eV or more, the one with the lower value had reached the higher measured carrier density in 26 of 26 p-type pairs, mostly against three oxides, and 36 of 47 n-type ones, and in wide gaps the limits can be too hopeful by 0.7 eV or more."}, "notes": ["The limits are from vacancies of Bi, Cu, O and Se; interstitial Bi, Cu, O and Se; the antisites O on Cu, O on Bi, Se on Cu, Se on Bi, Cu on O, Cu on Se, Bi on O, Bi on Cu, Cu on Bi and Bi on Se. Net charges are in brackets, with any spin. With its electrons paired, each is taken at its usual charges, or, if it has none, at growing charges of both signs, up to one that is too great for it, and beyond 4 only as far as its ions' full charges lead. Unpaired electrons are tried where one of those states has a level for them. A listed state needn't be the defect's stable one anywhere in the gap, and at a high charge may include carriers that the host traps beside it. The supercell has 64 atoms, and its images lie 11.1 Å apart. There, at one mean-value k-point, away from Γ, VASP relaxed 94 defect structures with PBEsol, and then, with r²SCAN, each defect's best at each charge that it held. A relaxation stops, often at its first step in the second functional, once it is predicted to gain under 4 meV more in the first or 8 meV in the second, and that gain is counted. One that runs out of steps may have up to 50 meV left. The size correction (after Kumagai and Oba) uses a static permittivity of 40 to 136 by axis.", "A limit is the Fermi level at which the first of these native defects costs nothing, and says nothing of whether a dopant dissolves or is shallow.", "The remaining notes are on the crystal's structure and ground state.", "The ground state's two gaps alone don't show whether spin–orbit coupling has inverted the bands.", "r²SCAN puts Cu's and Ag's filled d levels too high, so such a compound's gap is typically 0.6 to 1.1 eV too narrow, and can close.", "With spin–orbit coupling a gap in r²SCAN is usually too narrow, unless the bands are inverted, so it needn't be nearer the real one than the gap without."], "structure": {"origin_choice": 2, "cell": {"a": 3.916, "c": 9.035}, "sites": [["Bi", "2c", 0.25, 0.25, 0.3612], ["Cu", "2a", 0.75, 0.25, 0], ["O", "2b", 0.75, 0.25, 0.5], ["Se", "2c", 0.25, 0.25, 0.8276]], "relaxed_in": "r²SCAN", "starting_structure": "a calculated one from the Materials Project"}, "values": {"host_band_gap_eV": 1.13, "p_type_limit_above_valence_band_eV": -0.42, "n_type_limit_below_conduction_band_eV": 0.46, "growth_for_these_limits": "the best for each doping"}, "ground_state": {"method": "r²SCAN", "program": "our DFT code", "energy_above_hull_meV_per_atom": 0, "magnetic_order": "none"}, "notes_on_the_results": {"notes": ["Aligned by the mean electrostatic potential, HSE06's valence-band top lies 0.55 eV below r²SCAN's, and its conduction-band bottom 0.05 eV above r²SCAN's, whose gap is 0.54 eV with the supercell's settings. These values leave out spin–orbit coupling, which narrows the ground state's gap by 0.35 eV. The chemical potentials are bounded by the crystal's competing phases, calculated in our DFT code with r²SCAN at 0 K, and by O₂ at 1000 K and 1 bar, with free energies from CODATA and the NIST-JANAF tables. Any lower form of its own formula is ignored.", "p-type limit: −0.42 eV, counted from the valence-band top into the gap, and so inside the band. Only with the Fermi level there would the Se vacancy (2+) cost nothing. This is in the growth that favours p-type doping most, with chemical potentials, counted from the elements at 0 K, of −0.96 eV for Bi, −0.13 eV for Cu, −1.52 eV for O and −0.28 eV for Se, in equilibrium with solid Cu₃Se₂ from the Materials Project, solid Bi₂O₂Se from the Materials Project and solid Bi₂CuO₄ from the Materials Project.", "In that growth, with the Fermi level at the valence-band top, the formation energies, in the order in which the donors would pin it, are 0.84 eV for the Se vacancy (2+), 0.68 eV for interstitial Cu (+), 1.65 eV for Bi on Cu (2+), 2.51 eV for interstitial Bi (3+), 4.70 eV for Bi on O (5+), 3.59 eV for Bi on O (3+), 1.71 eV for Cu on Se (+), 3.90 eV for interstitial Bi (2+, spin 1/2), 4.60 eV for Bi on O (2+, spin 1/2), 2.74 eV for Cu on O (+), 2.76 eV for Se on Cu (+) and 5.63 eV for Bi on O (+). Where a defect costs more at a greater charge, by these energies it never takes that charge with the Fermi level in the gap. Around the Se vacancy (2+), its 4 nearest Cu (at first 2.50 Å away) move about 0.65 Å outwards.", "n-type limit: 0.46 eV, counted from the conduction-band bottom into the gap. With the Fermi level there, the Cu vacancy (−) costs nothing. This is in the growth that favours n-type doping most, with chemical potentials, counted from the elements at 0 K, of −0.36 eV for Bi, 0.00 eV for Cu, −2.06 eV for O and −0.48 eV for Se, in equilibrium with elemental Cu, solid Cu₃Se₂ from the Materials Project and solid Bi₂Se₃ from the Materials Project.", "In that growth, with the Fermi level at the conduction-band bottom, the formation energies, in the order in which the acceptors would pin it, are −0.46 eV for the Cu vacancy (−), −1.04 eV for the Bi vacancy (3−), −0.05 eV for Cu on Bi (2−), 0.32 eV for Cu on Bi (−, spin 1/2), 0.99 eV for O on Cu (3−), 1.69 eV for O on Bi (5−), 1.65 eV for O on Bi (4−, spin 1/2), 1.89 eV for Cu on Se (4−, spin 1/2), 1.88 eV for O on Bi (3−, spin 1), 1.41 eV for O on Cu (2−, spin 1/2), 1.45 eV for interstitial O (2−), 2.61 eV for Cu on Se (3−, spin 1), 2.19 eV for Cu on Se (2−, spin 1/2), 2.44 eV for the Se vacancy (2−), 2.56 eV for interstitial Se (2−), 1.30 eV for O on Cu (−), 1.88 eV for Bi on Se (−), 1.97 eV for interstitial O (−, spin 1/2), 2.11 eV for Cu on Se (−), 2.44 eV for the Se vacancy (−, spin 1/2), 3.28 eV for Cu on O (−) and 5.46 eV for Bi on O (−). Where a defect costs more at a greater charge, by these energies it never takes that charge with the Fermi level in the gap. Around the Cu vacancy (−), its 4 nearest Se (at first 2.50 Å away) move by under 0.05 Å on average, and its 4 nearest Cu (at first 2.77 Å away) move by under 0.05 Å on average.", "The O vacancy (2+), the O vacancy (+), interstitial Bi (5+), interstitial Bi (4+), O on Cu (+), O on Bi (+), Se on Cu (3+), Se on Cu (2+), Se on Bi (+), Cu on O (3+), Cu on O (2+), Cu on Se (3+), Cu on Se (2+), Bi on O (4+), Bi on Cu (4+), Bi on Cu (3+), O on Bi (−) and O on Bi (2−) are left out, since each doesn't hold that charge here, and takes electrons from the valence band or from distant atoms. Interstitial Se (−), Cu on O (3−), Cu on O (2−), Bi on O (3−) and Bi on O (2−) are left out, since each doesn't hold that charge here, and gives electrons to the conduction band or to distant atoms. Whether a defect holds a charge was tested only in PBEsol or r²SCAN, so a state that is left out might be held with the Fermi level between r²SCAN's band edge and HSE06's. The p-type limit lies beyond r²SCAN's own band edge, so such a state could pin the Fermi level sooner. A hole or an electron in a wide orbital that is made of a band's own states is taken to move with that band's edge from r²SCAN to HSE06. The formation energies above include that change, which is 0.55 eV for interstitial Bi (2+, spin 1/2), 1.10 eV for Se on Cu (+), 1.10 eV for Bi on O (5+), 0.05 eV for the Se vacancy (−, spin 1/2) and 0.55 eV for Cu on Se (3−, spin 1)."]}, "run_times": {"this_property": ["Our DFT code, r²SCAN single point (8 atoms, 64 k-points): 7 s on 4 vCPUs (Intel Xeon).", "Our DFT code, r²SCAN single point (8 atoms, 256 k-points): 6 s on 4 vCPUs (Intel Xeon).", "Our DFT code, HSE06 single point with band energies (8 atoms, 147 k-points, bands at 6 k-points): 1.7 min on 16 vCPUs (Intel Xeon).", "Our DFT code, r²SCAN single point with band energies (8 atoms, 128 k-points, bands at 4 k-points): 8 s on 4 vCPUs (Intel Xeon).", "Our DFT code, r²SCAN DFPT Γ-point phonons, permittivity and Born charges with their ground state (8 atoms, 256 k-points, 1,014-point k-mesh for the density and further k-points of its own for the field's response): 2.1 min on 4 vCPUs (AMD EPYC 9R45).", "Our DFT code, r²SCAN DFPT Γ-point phonons with their ground state (8 atoms, 1,152 k-points): 6 s on one H100 GPU.", "pydefect, finite-size charge corrections, 134 runs: 1 to 4 s each on 4 vCPUs, summing to 5.7 min.", "Its runs, timed or not, include those on the perfect crystal, and any on an element, but not those behind its hull of competing phases."]}}